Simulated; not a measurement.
{"formula": "CaLa2Al9", "space_group": "R-3m", "property": "electric field gradients and quadrupole couplings", "method": {"name": "r²SCAN", "program": "dft", "known_error": "In our tests on 74 crystals, 83 quadrupole couplings of various elements lay typically 10% from the measured ones, and within 25% four times in five, though small ones can be far off."}, "notes": ["The gradients are for atoms at rest. Vzz is the tensor's principal value of largest size. A coupling is the size of eQVzz/h, for the isotope's tabulated quadrupole moment Q (Stone, IAEA, INDC(NDS)-0833, 2021). A site's number counts its element's sites in the structure's order."], "caution": "Some of these results are doubtful; see the notes after them.", "structure": {"cell": {"a": 5.736, "c": 26.558}, "sites": [["Ca", "3a", 0, 0, 0], ["La", "6c", 0, 0, 0.1424], ["Al", "3b", 0, 0, 0.5], ["Al", "6c", 0, 0, 0.3356], ["Al", "18h", 0.163, 0.837, 0.2518]], "relaxed_in": "r²SCAN", "starting_structure": "a calculated one from the Alexandria database"}, "values": {"sites": {"Ca": {"Vzz_1e21_V_per_m2": 0.67, "asymmetry": 0.0, "isotope": "43Ca", "quadrupole_coupling_size_MHz": 0.665, "highest_NQR_line_MHz": 0.143}, "La": {"Vzz_1e21_V_per_m2": 0.09, "asymmetry": 0.0, "isotope": "139La", "quadrupole_coupling_size_MHz": 0.438, "highest_NQR_line_MHz": 0.094}, "Al1": {"Vzz_1e21_V_per_m2": 1.47, "asymmetry": 0.0, "Vzz_axis": "along c", "isotope": "27Al", "quadrupole_coupling_size_MHz": 5.21, "highest_NQR_line_MHz": 1.56}, "Al2": {"Vzz_1e21_V_per_m2": -1.69, "asymmetry": 0.0, "Vzz_axis": "along c", "isotope": "27Al", "quadrupole_coupling_size_MHz": 5.99, "highest_NQR_line_MHz": 1.8}, "Al3": {"Vzz_1e21_V_per_m2": 0.82, "asymmetry": 0.08, "Vzz_axis": "at 73° to its shortest bond (to Al)", "isotope": "27Al", "quadrupole_coupling_size_MHz": 2.9, "highest_NQR_line_MHz": 0.87}}}, "ground_state": {"method": "r²SCAN", "program": "dft", "energy_above_hull_meV_per_atom": 66, "magnetic_order": "none"}, "notes_on_the_results": {"notes": ["By Löwdin's projections, Al1's p orbital along the axis of Vzz holds 0.65 electrons, and the two across it 0.78 each on average; Al2's p orbital along the axis of Vzz holds 0.72 electrons, and the two across it 0.71 each on average; Al3's p orbital along the axis of Vzz holds 0.66 electrons, and the two across it 0.77 each on average. These counts move charge from anions to cations, so they compare only between sites with like neighbours, and to about 0.03 electron. In our tests an imbalance of under 0.2 electron followed the gradient poorly.", "At Ca and La, a coarser mesh of k-points may change the gradient by up to a quarter, or by 0.04 × 10²¹ V/m² where it is small."]}, "run_times": {"this_property": ["r²SCAN single point with electric field gradients (12 atoms, 864 k-points): 8 s on 16 vCPUs (AMD EPYC).", "r²SCAN single point with electric field gradients (12 atoms, 392 k-points): 12 s on 4 vCPUs (AMD EPYC).", "r²SCAN single point (12 atoms, 392 k-points): 16 s on 4 vCPUs (AMD EPYC).", "Together these used 4.0 vCPU-minutes."]}}